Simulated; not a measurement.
{"formula": "Zr3Cu4", "space_group": "I4/mmm", "property": "a calculation that gave no result", "of": {"calculation": "magnetocrystalline anisotropy", "settings": {"functional": "r2SCAN", "self-consistent": false}}, "method": {"name": "magnetocrystalline anisotropy, for the crystal as relaxed in r²SCAN", "program": "dft"}, "caution": "The crystal's structure or ground state is in some doubt; see the notes after the results.", "structure": {"cell": {"a": 3.298, "c": 21.187}, "sites": [["Zr", "2a", 0, 0, 0], ["Zr", "4e", 0, 0, 0.298], ["Cu", "4e", 0, 0, 0.1284], ["Cu", "4e", 0, 0, 0.4287]], "relaxed_in": "r²SCAN", "starting_structure": "a calculated one from the Alexandria database"}, "ground_state": {"method": "r²SCAN", "program": "dft", "energy_above_hull_meV_per_atom": 54, "magnetic_order": "ferromagnetic", "kind_of_order_is_decided_in_this_method": false}, "notes_on_the_results": {"notes": ["The anisotropy is not settled, since the spins' response to spin–orbit coupling could not be solved.", "The remaining notes are on the crystal's structure and ground state.", "The magnetic order is undecided, since the lowest states are too close to rank with confidence. DFT often gives a metal weak moments that the real one lacks, so this one's may not be real."]}, "run_times": {"this_calculation": ["r²SCAN single point with force-theorem magnetic anisotropy, stopped by an error (7 atoms, 392 k-points, spin-polarised): 39 s on 16 vCPUs (Intel Xeon)."]}}